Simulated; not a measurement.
{"formula": "Ta2RhPd6", "space_group": "C2/m", "property": "relaxed structure and formation energy", "method": {"name": "r²SCAN", "program": "dft", "known_error": "On alloys and other crystals with few anions or none in our tests, it missed measured formation enthalpies by 0.05 eV per atom and volumes by 1.5% on average. Its competing phases and elements may have used any of our builds. Put on one zero, their energies agreed within 0.13 meV per atom in nine of ten, but about one magnetic run in fifty ended in another state."}, "notes": ["A learned potential took the relaxation's first steps, and DFT finished it. No distortion of lower symmetry was looked for, except any that an order of spins or orbitals brings, so the crystal may be unstable against one.", "The values with spin–orbit coupling rest on a further run, with no atom moved. All the others leave it out.", "The hull is built from a list of measured and predicted phases of these elements, in the same method. Most of those were relaxed by a learned potential and then loosely by DFT, which in a few left the potential's cell as it was.", "In our tests the cohesive energies of 22 transition metals missed by 0.4 eV per atom on average, and a compound carries its elements' errors in proportion.", "The states at the Fermi level are averaged over about 0.1 eV.", "A label such as Pd1 counts that element's sites, in the structure's order.", "The formation energy is relative to bcc Ta, fcc Rh and fcc Pd (ferromagnetic in r²SCAN, unlike the real metal; the moments lower that metal by about 10 meV per Pd atom).", "Our list of phases has no other structure of this formula, so none was compared."], "values": {"formation_energy_eV_per_atom": -0.423, "energy_above_hull_meV_per_atom": 56, "cohesive_energy_eV_per_atom": 5.53, "band_gap_eV": 0.0, "states_at_fermi_level_per_eV_per_atom": 0.5, "unenhanced_sommerfeld_coefficient_mJ_per_K2_per_mol_of_atoms": 1.17, "density_g_per_cm3": 13.41, "volume_Å3_per_atom": 15.18, "magnetic_order": "none", "formation_energy_with_spin_orbit_eV_per_atom": -0.423, "band_gap_with_spin_orbit_eV": 0.0, "states_at_fermi_level_with_spin_orbit_per_eV_per_atom": 0.5, "dimensions_of_bonding": 3, "is_polar": false, "nearest_neighbours_Å": {"Ta–Pd": 2.66, "Ta–Rh": 2.67, "Pd–Pd": 2.68}, "neighbours": {"Ta": "9 Pd at 2.66 to 2.87 Å, 2 Rh at 2.67 Å and 1 Ta at 3.08 Å [cuboctahedron]", "Rh": "4 Ta at 2.67 Å and 8 Pd (4 at 2.76, 2 at 2.78 and 2 at 2.80 Å) [cuboctahedron]", "Pd1": "7 Pd at 2.68 to 2.89 Å, 4 Ta (2 at 2.77 and 2 at 2.83 Å) and 1 Rh at 2.78 Å [cuboctahedron]", "Pd2": "3 Ta (2 at 2.70 and 1 at 2.87 Å), 8 Pd at 2.73 to 2.86 Å and 1 Rh at 2.80 Å [cuboctahedron]", "Pd3": "2 Ta at 2.66 and 2.77 Å, 2 Rh at 2.76 Å and 8 Pd at 2.77 to 2.89 Å [cuboctahedron]"}, "shortest_distances_of_other_pairs_Å": {"Rh–Rh": 3.84}, "lowest_mixture_of_other_formulas": [{"formula": "TaPd3", "space_group": "I4/mmm", "share_of_atoms": 0.518, "formation_energy_eV_per_atom": -0.481, "structure_is_from": "the Materials Project"}, {"formula": "TaPd5", "space_group": "Cmmm", "share_of_atoms": 0.333, "formation_energy_eV_per_atom": -0.4, "structure_is_from": "Alexandria"}, {"formula": "TaRh3", "space_group": "Pm-3m", "share_of_atoms": 0.148, "formation_energy_eV_per_atom": -0.649, "structure_is_from": "the Materials Project"}], "energy_above_that_mixture_meV_per_atom": 56}, "structure": {"cell": {"a": 11.977, "b": 3.841, "c": 6.265, "beta": 108.54}, "sites": [["Ta", "4i", 0.442, 0, 0.6871], ["Rh", "2a", 0, 0, 0], ["Pd", "4i", 0.1044, 0, 0.6624], ["Pd", "4i", 0.2193, 0, 0.3364], ["Pd", "4i", 0.3348, 0, 0.0001]], "relaxed_in": "r²SCAN", "before_relaxation": {"source": "a calculated one from the Alexandria database", "space_group": "C2/m", "cell": {"a": 12.063, "b": 3.882, "c": 6.311, "beta": 108.52}, "sites": [["Ta", "4i", 0.4422, 0, 0.6859], ["Rh", "2a", 0, 0, 0], ["Pd", "4i", 0.1043, 0, 0.6622], ["Pd", "4i", 0.2195, 0, 0.3364], ["Pd", "4i", 0.335, 0, 0.0001]]}}, "notes_on_the_results": {"notes": ["No lower state came from starting with parallel spins."]}, "run_times": {"relaxation_and_ground_state": ["The learned potential PET-MAD, first guess at the structure, which DFT may not use (9 atoms): 8 s on 4 vCPUs (Intel Xeon).", "r²SCAN single point, 2 runs (9 atoms): 17 s (243 k-points, light settings) and 19 s (72 k-points, spin-polarised) on 4 vCPUs (Intel Xeon).", "r²SCAN single point, 3 runs (9 atoms): from 7 s (243 k-points, spin-polarised, light settings) to 8 s (800 k-points) on 16 vCPUs (AMD EPYC), summing to 23 s.", "r²SCAN relaxation (9 atoms, 288 k-points, 5 steps): 14 s on 16 vCPUs (Intel Xeon).", "r²SCAN single point with band energies (9 atoms, 360 k-points, bands at 463 k-points): 19 s on 16 vCPUs (AMD EPYC).", "r²SCAN single point with density of states (9 atoms, 196 k-points, 1,568-point k-mesh for the density of states): 27 s on 16 vCPUs (Intel Xeon).", "r²SCAN+SOC single point with density of states (9 atoms, 196 k-points, 1,568-point k-mesh for the density of states): 70 s on 16 vCPUs (Intel Xeon).", "Together these used 44 vCPU-minutes."]}}